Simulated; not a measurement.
{"formula": "Sr2CaAu4Sn3", "space_group": "P-4m2", "property": "electric field gradients and quadrupole couplings", "method": {"name": "r²SCAN", "program": "dft", "known_error": "These runs use's own PAW data, which differ from the ground state's."}, "notes": ["The gradients are for atoms at rest. Vzz is the tensor's principal value of largest size. A coupling is the size of eQVzz/h, for the isotope's tabulated quadrupole moment Q (Stone, IAEA, INDC(NDS)-0833, 2021). A site's number counts its element's sites in the structure's order.", "Spin–orbit coupling is left out, which can move the gradients at and beside Au and Sn. In our tests it moved some heavy elements' by next to nothing, and Bi's in Bi₂Se₃ by over half."], "caution": "Some of these results are doubtful; see the notes after them.", "structure": {"cell": {"a": 4.748, "c": 11.542}, "sites": [["Sr", "2g", 0, 0.5, 0.2768], ["Ca", "1a", 0, 0, 0], ["Au", "1c", 0.5, 0.5, 0.5], ["Au", "1d", 0, 0, 0.5], ["Au", "2g", 0, 0.5, 0.8563], ["Sn", "1b", 0.5, 0.5, 0], ["Sn", "2g", 0, 0.5, 0.6252]], "relaxed_in": "r²SCAN", "starting_structure": "a calculated one from the Alexandria database"}, "values": {"sites": {"Sr": {"Vzz_1e21_V_per_m2": 1.8, "asymmetry": 0.01, "isotope": "87Sr", "quadrupole_coupling_size_MHz": 13.3, "highest_NQR_line_MHz": 2.22}, "Ca": {"Vzz_1e21_V_per_m2": 3.05, "asymmetry": 0.0, "isotope": "43Ca", "quadrupole_coupling_size_MHz": 3.01, "highest_NQR_line_MHz": 0.646}, "Au1": {"Vzz_1e21_V_per_m2": -7.59, "asymmetry": 0.0, "Vzz_axis": "along c", "isotope": "197Au", "quadrupole_coupling_size_MHz": 100, "highest_NQR_line_MHz": 50.2}, "Au2": {"Vzz_1e21_V_per_m2": -2.66, "asymmetry": 0.0, "Vzz_axis": "along c", "isotope": "197Au", "quadrupole_coupling_size_MHz": 35.2, "highest_NQR_line_MHz": 17.6}, "Au3": {"Vzz_1e21_V_per_m2": 35.5, "asymmetry": 0.13, "Vzz_axis": "at right angles to c", "isotope": "197Au", "quadrupole_coupling_size_MHz": 470, "highest_NQR_line_MHz": 235}, "Sn1": {"Vzz_1e21_V_per_m2": 11.6, "asymmetry": 0.0}, "Sn2": {"Vzz_1e21_V_per_m2": -0.83, "asymmetry": 0.17}}}, "ground_state": {"method": "r²SCAN", "program": "dft", "energy_above_hull_meV_per_atom": 78, "magnetic_order": "none"}, "notes_on_the_results": {"notes": ["At Au2, a coarser mesh of k-points changes the gradient by 11%.", "By Löwdin's projections in the DFT code, Au1's d orbitals hold 9.67 electrons, and dxy + dx²−y² − (dxz + dyz)/2 − dz² is +0.02, with z along the axis of Vzz; Au2's d orbitals hold 9.67 electrons, and dxy + dx²−y² − (dxz + dyz)/2 − dz² is +0.01, with z along the axis of Vzz; Au3's d orbitals hold 9.65 electrons, and dxy + dx²−y² − (dxz + dyz)/2 − dz² is −0.01, with z along the axis of Vzz. These counts move charge from anions to cations, so they compare only between sites with like neighbours, and to about 0.03 electron. A positive imbalance makes Vzz more positive, but uneven p orbitals, which aren't counted, often outweigh it.", "The gradient at Au1, Au2 and Au3 is less sure than the known error says. Those of linear gold(I) were 11 to 38% too small, and those of square-planar gold(III) up to 1.9 mm/s off, most of all where the measured one is near zero.", "At Sr, Ca, Sn1 and Sn2, a coarser mesh of k-points may change the gradient by up to a quarter, or by 0.04 × 10²¹ V/m² where it is small."]}, "run_times": {"this_property": ["r²SCAN single point with electric field gradients (10 atoms, 1,440 k-points): 86 s on 4 vCPUs (Intel Xeon).", "r²SCAN single point with electric field gradients on a coarser k-mesh as a check (10 atoms, 726 k-points): 2.8 min on 4 vCPUs (Intel Xeon).", "r²SCAN single point (10 atoms, 384 k-points): 95 s on 4 vCPUs (Intel Xeon).", "Together these used 23 vCPU-minutes."]}}